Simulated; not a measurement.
{"formula": "SrCa2H6", "space_group": "Immm", "property": "effective masses", "method": {"name": "r²SCAN without spin–orbit coupling or phonons, as the bare bands' conductivity masses, averaged over each edge's carriers at 300 K", "program": "The DFT code and BoltzTraP2 26.3.1"}, "notes": ["A carrier's mass is the harmonic mean over directions.", "The distance to the next band is the least at one k-point, among the states within 0.1 eV of the edge.", "Coordinates of k are in the reciprocal axes of the conventional cell."], "caution": "Some of these results are doubtful; see the notes after them.", "values": {"electron_mass_mₑ": 0.55, "electron_masses_by_direction_mₑ": {"along b": 0.54, "along c": 0.55, "along a": 0.56}, "electron_density_of_states_mass_mₑ": 1.2, "effective_density_of_conduction_states_at_300_K_per_cm3": 3.5e+19, "conduction_bottom_at": "zone-boundary point k = (0, 0, 1)", "distance_to_the_next_conduction_band_eV": 0.84, "hole_mass_mₑ": 0.33, "hole_density_of_states_mass_mₑ": 0.32, "effective_density_of_valence_states_at_300_K_per_cm3": 4.6e+18, "valence_top_at": "Γ", "distance_to_the_next_valence_band_eV": 2.4}, "structure": {"cell": {"a": 3.938, "b": 5.575, "c": 11.775}, "sites": [["Sr", "2a", 0, 0, 0], ["Ca", "4i", 0, 0, 0.3315], ["H", "4h", 0, 0.2348, 0.5], ["H", "8l", 0, 0.2576, 0.1722]], "relaxed_in": "r²SCAN", "starting_structure": "a calculated one from the Alexandria database"}, "ground_state": {"method": "r²SCAN", "program": "dft", "energy_above_hull_meV_per_atom": 39, "magnetic_order": "none"}, "notes_on_the_results": {"notes": ["The gap of these bands, 0.79 eV, is well under HSE06's with spin–orbit coupling, 1.32, so their edges may be other states than the real ones, or have other shapes.", "The remaining notes are on the crystal's structure and ground state.", "At its size, the gap in r²SCAN is typically 20 to 40% too narrow, by our tests, and can be under half the real one."], "on_the_method": {"known_error": "These bands' gap is far from HSE06's, which our tests don't cover, and a light band's mass can then be off by a factor of two or more."}}, "run_times": {"this_property": ["r²SCAN single point with band energies, 2 runs (9 atoms, 200 k-points): 8 s (bands at 77 k-points) and 12 s (bands at 149 k-points) on 4 vCPUs (Intel Xeon).", "r²SCAN single point with band energies, 4 runs (9 atoms, 200 k-points): from 6 s to 9 s (both of those: bands at 320 k-points) on 16 vCPUs (Intel Xeon), summing to 31 s.", "BoltzTraP2, band interpolation and Boltzmann transport (9 atoms, 3 bands, 661 irreducible k-points): 25 s on 4 vCPUs (AMD EPYC).", "Together these used 11 vCPU-minutes."]}}